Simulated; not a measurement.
{"formula": "Ta3Ni20B6", "space_group": "Fm-3m", "property": "relaxed structure and formation energy", "method": {"name": "r²SCAN", "program": "dft", "known_error": "On alloys and other crystals with few anions or none in our tests, it missed measured formation enthalpies by 0.05 eV per atom and volumes by 1.5% on average. Its competing phases and elements may have used one too. Put on one zero, their energies agreed within 0.13 meV per atom in nine of ten, but about one magnetic run in fifty ended in another state."}, "notes": ["A learned potential took the relaxation's first steps, and DFT finished it. No distortion of lower symmetry was looked for, except any that an order of spins or orbitals brings, so the crystal may be unstable against one.", "The values with spin–orbit coupling rest on a further run, with no atom moved. All the others leave it out.", "The hull is built from a list of measured and predicted phases of these elements, in the same method. Most of those were relaxed by a learned potential and then loosely by DFT, which in a few left the potential's cell as it was.", "In our tests the cohesive energies of 22 transition metals missed by 0.4 eV per atom on average, and a compound carries its elements' errors in proportion.", "The states at the Fermi level are averaged over about 0.1 eV.", "A label such as Ta1 counts that element's sites, in the structure's order.", "The formation energy is relative to bcc Ta, ferromagnetic fcc Ni and α-rhombohedral B.", "Our list of phases has no other structure of this formula, so none was compared."], "values": {"formation_energy_eV_per_atom": -0.379, "energy_above_hull_meV_per_atom": 0, "cohesive_energy_eV_per_atom": 5.69, "band_gap_eV": 0.0, "states_at_fermi_level_per_eV_per_atom": 0.63, "unenhanced_sommerfeld_coefficient_mJ_per_K2_per_mol_of_atoms": 1.5, "density_g_per_cm3": 10.24, "volume_Å3_per_atom": 9.96, "magnetic_order": "none", "formation_energy_with_spin_orbit_eV_per_atom": -0.38, "band_gap_with_spin_orbit_eV": 0.0, "states_at_fermi_level_with_spin_orbit_per_eV_per_atom": 0.63, "dimensions_of_bonding": 3, "is_polar": false, "nearest_neighbours_Å": {"Ni–B": 2.06, "Ta–Ni": 2.44}, "neighbours": {"Ta1": "12 Ni at 2.55 Å and 6 B at 2.81 Å", "Ta2": "16 Ni (4 at 2.44 and 12 at 2.87 Å)", "Ni1": "3 B at 2.11 Å, 9 Ni (3 at 2.43 and 6 at 2.61 Å) and 1 Ta at 2.44 Å", "Ni2": "2 B at 2.06 Å (148° apart), 9 Ni (1 at 2.32, 4 at 2.55 and 4 at 2.61 Å) and 3 Ta (1 at 2.55 and 2 at 2.87 Å)", "B": "8 Ni (4 at 2.06 and 4 at 2.11 Å) and 1 Ta at 2.81 Å"}, "lowest_mixture_of_other_formulas": [{"formula": "Ta2Ni21B6", "space_group": "Fm-3m", "share_of_atoms": 0.852, "formation_energy_eV_per_atom": -0.324, "structure_is_from": "the Materials Project"}, {"formula": "TaNiB", "space_group": "Pnma", "share_of_atoms": 0.092, "formation_energy_eV_per_atom": -0.67, "structure_is_from": "our own calculations"}, {"formula": "TaNi3", "space_group": "I4/mmm", "share_of_atoms": 0.056, "formation_energy_eV_per_atom": -0.341, "structure_is_from": "the Materials Project"}], "energy_above_that_mixture_meV_per_atom": -22}, "structure": {"cell": {"a": 10.493}, "sites": [["Ta", "4a", 0, 0, 0], ["Ta", "8c", 0.25, 0.25, 0.25], ["Ni", "32f", 0.3842, 0.3842, 0.3842], ["Ni", "48h", 0, 0.1717, 0.1717], ["B", "24e", 0.2673, 0, 0]], "relaxed_in": "r²SCAN", "before_relaxation": {"source": "a calculated one from the Materials Project", "space_group": "Fm-3m", "cell": {"a": 10.492}, "sites": [["Ta", "4a", 0, 0, 0], ["Ta", "8c", 0.25, 0.25, 0.25], ["Ni", "32f", 0.3843, 0.3843, 0.3843], ["Ni", "48h", 0, 0.1718, 0.1718], ["B", "24e", 0.2673, 0, 0]]}}, "notes_on_the_results": {"notes": ["The relaxed crystal is itself among the listed phases, one from the Materials Project, and the Materials Project or the COD lists a sample in its space group.", "No lower state came from starting with parallel or opposed spins."]}, "run_times": {"relaxation_and_ground_state": ["The learned potential PET-OMat, first guess at the structure, which DFT may not use (29 atoms): 9 s on 4 vCPUs (AMD EPYC).", "r²SCAN single point, 7 runs (29 atoms): from 12 s (5×5×5 k-mesh, light settings) to 26 s (5×5×5 k-mesh, spin-polarised, light settings) on 4 vCPUs (AMD EPYC), summing to 2.4 min.", "r²SCAN single point, 6 runs: from 12 s (29 atoms, 7×7×7 k-mesh) to 58 s (29 atoms, 5×5×5 k-mesh, spin-polarised, light settings) on 16 vCPUs (AMD EPYC), summing to 3.7 min.", "r²SCAN relaxation (29 atoms, 5×5×5 k-mesh, 5 steps): 14 s on 16 vCPUs (AMD EPYC).", "r²SCAN single point with band energies (29 atoms, 6×6×6 k-mesh, bands at 47 k-points): 22 s on 16 vCPUs (AMD EPYC).", "r²SCAN single point with density of states (29 atoms, 4×4×4 k-mesh, 8×8×8 k-mesh for the density of states): 13 s on 16 vCPUs (AMD EPYC).", "r²SCAN+SOC single point with density of states (29 atoms, 4×4×4 k-mesh, 8×8×8 k-mesh for the density of states): 39 s on 16 vCPUs (AMD EPYC).", "Together these used 93 vCPU-minutes."]}}